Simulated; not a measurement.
{"formula": "C16H14N4NiO6S4", "space_group": "P-1", "property": "band gap", "method": {"name": "HSE06, without phonons or spin–orbit coupling, but for the values that name the coupling", "program": "dft", "known_error": ""}, "notes": ["If this gap lies between the filled and the empty d levels of Ni, HSE06 may overstate it, since in pyrite it sets such levels over 1 eV farther apart than GW does (Zhang and Jiang, 2021, Front. Chem. 9, 747972).", "Coordinates of k are in the reciprocal axes of the conventional cell."], "values": {"band_gap_eV": 2.42, "gap_type": "direct", "valence_top_at": "zone-boundary point k = (0.5, −0.5, 0)", "conduction_bottom_at": "zone-boundary point k = (0.5, −0.5, 0)", "least_direct_gap_eV": 2.42, "band_gap_with_spin_orbit_eV": 2.39}, "structure": {"cell": {"a": 5.427, "b": 7.885, "c": 11.814, "alpha": 107.16, "beta": 98.56, "gamma": 91.28}, "sites": [["Ni", "1a", 0, 0, 0], ["C", "2i", 0.127, 0.5166, 0.366], ["C", "2i", 0.1494, 0.5815, 0.1857], ["C", "2i", 0.3145, 0.1632, 0.5794], ["C", "2i", 0.3361, 0.6286, 0.4234], ["C", "2i", 0.361, 0.6931, 0.2381], ["C", "2i", 0.4536, 0.7194, 0.3589], ["C", "2i", 0.46, 0.2158, 0.1808], ["C", "2i", 0.4836, 0.254, 0.0627], ["O", "2i", 0.179, 0.1981, 0.4963], ["O", "2i", 0.3345, 0.6529, 0.9406], ["O", "2i", 0.379, 0.7156, 0.7311], ["N", "2i", 0.0387, 0.4991, 0.2508], ["N", "2i", 0.2663, 0.0271, 0.62], ["H", "2i", 0.0279, 0.4363, 0.4068], ["H", "2i", 0.0646, 0.5557, 0.0933], ["H", "2i", 0.12, 0.5843, 0.7918], ["H", "2i", 0.107, 0.9451, 0.5825], ["H", "2i", 0.3876, -0.0026, 0.6839], ["H", "2i", 0.4066, 0.6471, 0.5173], ["H", "2i", 0.4517, 0.7548, 0.1832], ["S", "2i", 0.2049, 0.0825, 0.1815], ["S", "2i", 0.2477, 0.1642, 0.9435]], "relaxed_in": "r²SCAN+rVV10", "starting_structure": "a measured one from the Crystallography Open Database"}, "ground_state": {"method": "r²SCAN+rVV10", "program": "dft", "energy_above_hull_meV_per_atom": 201, "band_gap_eV": 1.09, "magnetic_order": "none"}, "notes_on_the_results": {"notes": ["The valence bands are as high at the zone-boundary point k = (0, 0, 0.5), to within 0.01 eV.", "The gap with spin–orbit coupling is HSE06's, less the 0.03 eV that the coupling takes from the gap in r²SCAN on this structure."]}, "run_times": {"this_property": ["HSE06 single point with band energies (45 atoms, 36 k-points, bands at 4 k-points): 56 s on 32 vCPUs (Intel Xeon).", "r²SCAN single point, 2 runs (45 atoms): 9 s (24 k-points) and 30 s (96 k-points) on 16 vCPUs (Intel Xeon).", "r²SCAN single point with band energies, 2 runs (45 atoms, 24 k-points): 20 s (bands at 45 k-points) and 49 s (bands at 111 k-points) on 16 vCPUs (Intel Xeon).", "r²SCAN+SOC single point with band energies (45 atoms, 24 k-points, with a search for the band edges over many further k-points): 28 s on 16 vCPUs (Intel Xeon).", "Together these used 66 vCPU-minutes.", "Of these, the runs added for a study of the band edges with spin–orbit coupling (methods run: r²SCAN, r²SCAN+SOC) used 36 vCPU-minutes.", "A calculation may also rest on runs that weren't added for it."]}}